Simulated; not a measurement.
{"property": "capture of carriers at a defect's level", "host": "wurtzite AlN", "formula": "AlN", "space_group": "P6_3mc", "defect": "Y on a site of Al next to an interstitial H", "symbol": "Y_Al–H_i", "level": "(+1/0)", "method": "Every value is calculated by DFT, and not measured, in our plane-wave PAW DFT code. Each is under its method's name: the screened hybrid HSE06; DD-r²SCAN, which is r²SCAN with a share of 1/ε∞ = 0.236 of unscreened exact exchange; the middle-range hybrid HISS; or plain r²SCAN, whose gap is too narrow. The cell has 160 sites, on r²SCAN's lattice, with one mean-value k-point and smooth cutoffs centred on 480 eV (HSE06 and HISS) and 510 eV (DD-r²SCAN and r²SCAN). Each charge's start came from a search of many sites, shapes and spins in r²SCAN and HSE06, on an earlier build. HSE06 relaxed those starts. To find two states that a downhill path joins, one charge's structure is then given the other charge and relaxed. Each method relaxed both states at those spins, and followed each along the line through the minima, with closed shells kept unpolarised. Lower electronic states were searched for at both minima's structures, and not at the other points. The points take a looser SCF tolerance than the default, which moved a test's energy by under 0.2 meV. Where the carrier leaves its orbital on the defect, the difference of the two curves is extended as a straight line. Levels have Kumagai and Oba's correction (Phys. Rev. B 89, 195205), and count from that method's own band edges. The ions beyond the cell are added, as a second vibration that a point charge displaces, to the relaxation energies, Huang–Rhys factors, light, barriers and cross-sections. Cross-sections follow Alkauskas, Yan and Van de Walle (Phys. Rev. B 90, 075202), on each method's anharmonic curves. All take HSE06's electron–phonon coupling with the bands within 26 meV of the edge, uncorrected for the cell's charge, and a point charge's Sommerfeld factor at HSE06's harmonic mean mass. That analysis is by our own code. There is no spin–orbit coupling, dispersion term, vibrational entropy or narrowing of the gap by vibrations.", "lab_check": {"result": "This kind missed most of the marks that were set before it was compared with measurements. Only its levels passed. The figures are HSE06's, mostly for Si, Ge and GaN, and no gate oxide or silicon nitride was checked.", "levels": "Passed in HSE06 and DD-r²SCAN, and missed in the other two. 55 of 57 were found, and missed by 0.13 eV on average (10% of the gap), and by up to 0.67. DD-r²SCAN's missed by 0.13, HISS's by 0.18 and r²SCAN's by 0.28. Differences within a host missed by 0.14 eV, which is 90% of their mean size, though those over 0.2 eV had the right sign in 93% of pairs. The only three in oxides (Ga₂O₃ and ZnO) were all about 0.4 eV too shallow (34 to 71% of their depth). HSE06's gaps of GaN and AlN are 8% too narrow, and the other hybrids' 5 to 16% too wide. Oxides' gaps may be further off.", "relaxation_energies": "Missed. 20 were too large by 0.17 eV on average (53% of the measured mean), as an offset and not a factor, and the other hybrids' were larger still. In GaN about 0.07 eV of that comes from how the measured ones are defined. Changes within a host were good to 28%, and those over 0.1 eV had the right sign in 96% of pairs. Ten phonon energies were 37% too low, largely as they leave out the ions beyond the cell.", "light": "Missed. All 16 energies were too low, by 0.45 eV on average (17%; DD-r²SCAN's missed by 12% and HISS's by 11%) and by up to 1.3 in ZnO, though changes over 0.2 eV within a host all had the right sign. Ten widths in GaN were within 11% on average, but their order was unreliable.", "cross_sections": "Missed badly. 30 of 44 got a value. The 16 that release under three times their relaxation energy were off by a median factor of 10, and by up to 10⁵. The other 14 were off by a median factor of about 6,000, and by up to 10¹⁰ or more, nearly all too low, as were all 7 at attractive centres.", "barriers": "Missed. The cross-sections' own had a value for only 11, which missed by 0.02 eV on average, or as much as their size. Of the 16 classical barriers on the curves, 8 were under 0.1 eV, and the rest were 0.12 to 2.3 eV. So a high barrier or a small cross-section here doesn't show that the real capture is slow."}, "known_error": "A random sample, of 69 levels of 25 defects, was repeated in HSE06 in a cell about twice as large, at one k-point. In gaps over 2 eV the levels moved by 0.3% of the gap on average, the relaxation energies by 1.5% of their mean and the barriers by 5% of theirs. In narrower gaps those were 1.3%, 7% and 27%, the last mostly in a few cases. Cross-sections typically moved under twofold, but at worst by over 10⁵ (in Ge). By the later, fuller set of those repeats, about one in nine distances between the minima, and one in seven Huang–Rhys factors, moved by 10% or more. Searching 26 crossings in all coordinates changed their barriers by about 20% of their mean, and lowered 5 by over 0.1 eV. In a small cell, VASP's HSE06 repeated 172 sums of the two relaxation energies to 0.3% of their mean in the wider gaps, and to 0.5% in the narrower. In one more it ended in another electronic state, and was 55% higher. A barrier that rests on an extended curve is rough. Searching 61 defects again, with three times the random moves, found a lower state at 7 of their 183 stable charges (4%).", "definitions": "Q is the mass-weighted distance along the straight line from the higher charge's minimum (x = 0) to the lower's (x = 1). A charge's relaxation energy is its energy at the other's structure above its own minimum. Its phonon energy is from the cell's curvature along Q about that minimum, and its Huang–Rhys factor counts the phonons in its relaxation. A barrier on the curves is the least classical energy at which the two states meet, with the carrier at its band's edge. Tunnelling or a crossing off the line can make a real activation energy far lower, and a repulsive centre's field adds to it. Marcus's is (released − λ)²/4λ, for the mean relaxation energy λ, where the two are within twofold. A capture is inverted if it releases more than the final charge's relaxation energy. Light's energies are vertical ones, between the level and that band's edge. They're given where they lie in the gap and both charges keep the carrier on the defect, and don't show that it glows. A width is at half height, for a Gaussian. It takes one vibration along the line for all those in the cell, and so is narrower than they would give wherever soft and stiff ones both take part. A cross-section is for direct capture by many phonons alone, into one final structure, and is the coefficient over √(3kT/m), with the density-of-states mass. It leaves out capture through excited or hydrogen-like states, other vibrations, Auger capture and light, so a real one can be far larger. The carrier is taken to be in its band, though many oxides trap holes by themselves. A host's atom between the sites, with an empty site beside it, has sometimes just swung aside by about 1 Å, with its bonds whole. A small v is a vacancy.", "notes_with_values_in_HSE06_unless_they_name_another_method": ["Some of these results are doubtful; see the notes after them."], "band_gap_eV": {"HSE06": 5.59, "DD-r²SCAN": 6.65, "HISS": 6.62, "r²SCAN": 4.91}, "level_above_valence_band_eV": {"HSE06": 3.77, "DD-r²SCAN": 4.24, "HISS": 4.37, "r²SCAN": 3.05}, "distance_between_the_minima_u½Å": {"HSE06": 1.88, "DD-r²SCAN": 1.85, "HISS": 1.84, "r²SCAN": 1.92}, "longest_move_of_an_atom_Å": {"HSE06": 0.93, "DD-r²SCAN": 0.94, "HISS": 0.93, "r²SCAN": 0.98}, "part_of_each_relaxation_energy_from_ions_beyond_the_cell_eV": 0.2, "states": [{"charge": 1, "net_spin_μB": 0, "structure_in_HSE06": "One Y lies on a 4-fold site of Al, with 5 N at 2.14 to 2.88 Å. One H lies between the sites, with 1 N at 1.03 Å. Those two atoms are 2.79 Å apart.", "relaxation_energy_eV": {"HSE06": 3.44, "DD-r²SCAN": 3.66, "HISS": 3.99, "r²SCAN": 3.04}, "phonon_energy_meV": {"HSE06": 224, "DD-r²SCAN": 233, "HISS": 239, "r²SCAN": 218}, "Huang_Rhys_factor": {"HSE06": 16.0, "DD-r²SCAN": 17.0, "HISS": 18.0, "r²SCAN": 15.0}}, {"charge": 0, "net_spin_μB": 1, "structure_in_HSE06": "One Y lies on a 4-fold site of Al, with 1 H at 2.15 Å and 5 N at 2.16 to 2.89 Å. One H lies between the sites, with 3 Al at 2.01 to 2.36 Å, 4 N at 2.04 to 2.29 Å and 1 Y at 2.15 Å. Those two atoms are 2.15 Å apart.", "relaxation_energy_eV": {"HSE06": 1.94, "DD-r²SCAN": 2.08, "HISS": 2.04, "r²SCAN": 2.03}, "phonon_energy_meV": {"HSE06": 68, "DD-r²SCAN": 69, "HISS": 71, "r²SCAN": 66}, "Huang_Rhys_factor": {"HSE06": 27.0, "DD-r²SCAN": 29.0, "HISS": 28.0, "r²SCAN": 29.0}}], "electron_capture": {"reaction": "Y_Al–H_i(+1) + e⁻ → Y_Al–H_i(0)", "centre": "attractive", "energy_released_eV": {"HSE06": 1.83, "DD-r²SCAN": 2.41, "HISS": 2.24, "r²SCAN": 1.86}, "barrier_on_the_curves_eV": {"HSE06": 0.01, "DD-r²SCAN": 0.07, "HISS": 0.03, "r²SCAN": 0.02}, "Marcus's_barrier_eV": {"HSE06": 0.07, "DD-r²SCAN": 0.02, "HISS": 0.05, "r²SCAN": 0.04}, "emitted_light_eV": {"DD-r²SCAN": 0.32, "HISS": 0.2}, "absorbed_light_that_frees_the_carrier_eV": {"HSE06": 5.27, "DD-r²SCAN": 6.06, "HISS": 6.23, "r²SCAN": 4.9}, "doubts_on_the_cross_section": "A value over 1.4e-13 cm² passes what s-wave scattering allows at 300 K, so it only shows that the capture is very fast.", "direct_multiphonon_cross_section_at_300_K_cm²": {"HSE06": 3.1e-13, "DD-r²SCAN": 1.7e-13, "HISS": 2.5e-13, "r²SCAN": 2.8e-13}, "its_range_among_the_hybrids_in_decades": 0.3, "in_HSE06": {"coupling_eV_per_u½Å": 0.09, "coupling_taken_at": "Y_Al–H_i(0)", "Sommerfeld_factor_at_300_K": 11.0, "coefficient_at_300_K_cm³_per_s": 6.5e-06, "cross_section_cm²": {"150 K": 6.2e-13, "450 K": 2e-13}, "its_activation_energy_near_300_K_eV": -0.03}}, "hole_capture": {"reaction": "Y_Al–H_i(0) + h⁺ → Y_Al–H_i(+1)", "centre": "neutral", "energy_released_eV": {"HSE06": 3.77, "DD-r²SCAN": 4.24, "HISS": 4.37, "r²SCAN": 3.05}, "barrier_on_the_curves_eV": {"HSE06": 0.05, "DD-r²SCAN": "not found, as the level stops moving", "HISS": 0.06, "r²SCAN": 0.0}, "Marcus's_barrier_eV": {"HSE06": 0.11, "DD-r²SCAN": 0.16, "HISS": 0.15, "r²SCAN": 0.03}, "emitted_light_eV": {"HSE06": 0.33, "DD-r²SCAN": 0.58, "HISS": 0.39}, "absorbed_light_that_frees_the_carrier_eV": {"DD-r²SCAN": 6.33, "HISS": 6.41}, "direct_multiphonon_cross_section_at_300_K_cm²": {"HSE06": 1.3e-16, "HISS": 9.6e-17, "r²SCAN": 5.6e-16}, "its_range_among_the_hybrids_in_decades": 0.1, "in_HSE06": {"coupling_eV_per_u½Å": 0.0072, "coupling_taken_at": "Y_Al–H_i(+1)", "Sommerfeld_factor_at_300_K": 1.0, "coefficient_at_300_K_cm³_per_s": 1.2e-09, "cross_section_cm²": {"150 K": 1.7e-16, "450 K": 1.2e-16}, "its_activation_energy_near_300_K_eV": -0.01}}, "agreement_between_methods": {"the_level_lies": {"in the gap's upper half": "HSE06, DD-r²SCAN, HISS and r²SCAN"}, "the_lower_barrier_on_the_curves_is": {"neither, within 0.05 eV or both too high": "HSE06, HISS and r²SCAN"}, "the_electron's_capture_is": {"not inverted": "HSE06 and r²SCAN", "inverted": "DD-r²SCAN and HISS"}, "the_hole's_capture_is": {"inverted": "HSE06, DD-r²SCAN, HISS and r²SCAN"}, "range_of_λ_among_the_hybrids_as_percent_of_its_mean": 11}, "atoms_in_HSE06": {"orbital_that_takes_the_carrier": "By Löwdin's projections at x = 0.5 and one k-point, which can make like atoms differ, it has 35% on H1 (mostly s), 20% on N1 (mostly p) and 7% on Y1 (mostly d), and 2% on the half of the atoms that is furthest from the defect.", "bonds_and_near_distances_that_change_most_Å_from_+1_to_0": ["N1–H1 1.030 → 2.043", "Y1–H1 2.792 → 2.150", "Al5–N1 2.018 → 1.887", "Al3–N1 2.046 → 1.932", "N1–Al2 2.013 → 1.906", "Al1–N1 1.998 → 1.898"], "columns": "atom | place at x = 0, in Å from the defect's middle | move to x = 1, in Å | moments at x = 0 and 1, in μB | Bader charges likewise", "nearest_atoms": ["Y1 | -0.79 -0.82 -0.81 | 0.01 0.01 0.01 | 0.00 0.08 | 2.00 1.98", "H1 | 0.79 0.82 0.81 | 0.09 -0.68 -0.63 | 0.00 0.31 | 0.36 -0.21", "N1 | 0.80 1.79 1.16 | 0.00 0.11 0.06 | 0.00 0.09 | -2.12 -2.42", "Al1 | 2.47 0.96 1.86 | -0.12 0.03 -0.05 | 0.00 0.02 | 2.48 2.48", "Al2 | -0.89 0.99 1.91 | 0.12 0.02 -0.07 | 0.00 0.01 | 2.48 2.48", "Al3 | 0.82 2.00 -0.88 | -0.01 -0.06 0.17 | 0.00 0.05 | 2.48 2.49", "N2 | -2.56 -1.85 -1.40 | -0.01 0.00 0.00 | 0.00 0.02 | -2.34 -2.35", "N3 | 1.02 -1.83 -1.39 | 0.00 -0.02 -0.02 | 0.00 0.02 | -2.35 -2.34", "N4 | -0.77 1.26 -1.40 | -0.01 0.01 -0.01 | 0.00 0.02 | -2.35 -2.34", "N5 | -0.76 -0.79 1.40 | -0.01 -0.03 0.02 | 0.00 0.05 | -2.36 -2.34", "N6 | 2.34 -0.79 1.19 | 0.02 -0.02 0.03 | 0.00 0.08 | -2.47 -2.42", "N7 | 2.34 0.99 -1.31 | 0.03 0.01 -0.01 | 0.00 0.07 | -2.48 -2.44", "Al4 | 2.41 -0.83 -0.73 | -0.03 0.01 0.01 | 0.00 0.05 | 2.48 2.48", "Al5 | 0.79 3.71 1.78 | 0.00 -0.01 0.01 | 0.00 0.01 | 2.49 2.48"]}, "curves_in_HSE06": {"columns": "x | Q in u½Å | the cell's energy in eV above its own minimum, of Y_Al–H_i(+1) | of Y_Al–H_i(0). Brackets mark a point that the curve leaves out, as one charge's electrons are changing their state there or before it, and a dash one that wasn't obtained.", "points": ["-0.28 | -0.53 | 2.652 | –", "-0.22 | -0.42 | 1.443 | (3.587)", "-0.16 | -0.30 | 0.631 | (2.733)", "-0.11 | -0.20 | 0.252 | (2.280)", "0.00 | 0.00 | 0.000 | 1.742", "0.12 | 0.23 | 0.224 | 1.375", "0.25 | 0.47 | 0.708 | 1.059", "0.38 | 0.70 | 1.268 | 0.752", "0.50 | 0.94 | 1.807 | 0.481", "0.62 | 1.17 | 2.279 | 0.268", "0.75 | 1.41 | 2.670 | 0.119", "0.88 | 1.64 | 2.985 | 0.030", "1.00 | 1.88 | 3.241 | 0.000", "1.27 | 2.39 | 3.704 | 0.152", "1.54 | 2.88 | 4.205 | 0.612", "1.80 | 3.39 | 4.870 | 1.392", "2.10 | 3.94 | (5.667) | 2.579"]}, "host_crystal": {"primitive_cell_Å": ["3.1071 0.0000 0.0000", "-1.5536 2.6908 0.0000", "0.0000 0.0000 4.9789"], "supercell_matrix": [[-4, 0, 0], [1, -2, 2], [2, 5, 0]], "nearest_image_Å": 12.4, "means_over_directions_in_r²SCAN": {"optical_permittivity": 4.24, "static_permittivity": 8.23, "mean_longitudinal_optical_phonon_meV": 113}, "masses_of_one_band_and_valley_in_HSE06": {"electron": {"density_of_states": 0.3, "harmonic_mean": 0.3}, "hole": {"density_of_states": 1.6, "harmonic_mean": 0.64}}}, "notes_on_the_results": {"notes_with_values_in_HSE06_unless_they_name_another_method": ["This Y_Al–H_i(+1) lies 0.90 eV above the lowest that was found at that charge, and so is metastable. The level between the two charges' lowest states is at 4.67 eV from the valence band's edge.", "Y_Al–H_i(0) is never the lowest charge (a negative U), by at least 1.28 eV: +1 and -1 are equal at 3.39 eV from the valence band's edge.", "In HSE06, DD-r²SCAN, HISS and r²SCAN an atom moves by over 0.6 Å, so one straight vibration describes the change only roughly.", "In DD-r²SCAN the level stops moving along the line before it reaches the valence band. An excited state, which an extended curve may follow, or other motions could still take it there, so this doesn't show that holes are captured slowly.", "In DD-r²SCAN and HISS the carrier moves to other atoms on the way to the conduction band, and the curves follow it. Its first orbital might give a lower barrier."]}, "run_times": ["HSE06 relaxation and search for lower electronic states in our DFT code, 4 runs (161 atoms): 15 to 28 s each on one H100.", "HSE06 in our DFT code: both charges' relaxations, the points of both curves, and the searches for lower electronic states (161 atoms): 168 s on one H100.", "HSE06 relaxation of the perfect supercell, and band edges in the primitive cell, in our DFT code (160 atoms): 16 s on one H200.", "HSE06 electron–phonon couplings with the band edges in our DFT code (161 atoms): 81 s on one H100.", "DD-r²SCAN in our DFT code: both charges' relaxations, the points of both curves, and the searches for lower electronic states (161 atoms): 204 s on one H100.", "DD-r²SCAN relaxation of the perfect supercell, and band edges in the primitive cell, in our DFT code (160 atoms): 17 s on one H200.", "HISS in our DFT code: both charges' relaxations, the points of both curves, and the searches for lower electronic states (161 atoms): 196 s on one H100.", "HISS relaxation of the perfect supercell, and band edges in the primitive cell, in our DFT code (160 atoms): 34 s on one H200.", "r²SCAN in our DFT code: both charges' relaxations, the points of both curves, and the searches for lower electronic states (161 atoms): 548 s on 32 vCPUs (Intel Xeon 6975P-C).", "r²SCAN relaxation of the perfect supercell, and band edges in the primitive cell, in our DFT code (160 atoms): 12 s on one H200."]}